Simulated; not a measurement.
{"formula": "Sc6PdSn2", "space_group": "P-62m", "property": "orbital make-up of the electronic states", "method": {"name": "r²SCAN, with Löwdin's projections of the states", "program": "our DFT code", "known_error": "In our tests on 61 crystals, our DFT code and VASP agreed within 0.05 eV on a centre and 1 point on a share nine times in ten, but another choice of orbitals often changes a share by 10 to 60% of itself, and typically moves a centre by 0.1 eV, or by 0.3 for an early metal's d and 0.7 for a metal's p."}, "notes": ["Our DFT code projects the states on free atoms' orbitals, made orthogonal by Löwdin's method, and our own script averages over energy, so counts and shares are approximate.", "A shell's centre is the mean energy of the middle 80% of its filled states, over all its element's atoms, and its marks are the means around their 10% and 90% points. Its count includes its share of the bonds, so a formally empty shell has one too.", "Energies are from the Fermi level, and states are counted down to −12 eV, or −17 for Sc 3d, Sn 5s and Sn 5p. A shell may have gaps between its marks, so its centre is a mean and needn't be a level. Weight in a distant band can pull a mark far out, and the centre too.", "Densities of states are of both spins, and are converged to about 5%, except beside narrow peaks and in dips. Those at the Fermi level are averaged over about 0.1 eV, so beside a steep edge they take in its tail.", "The rest of the states lies in shells that aren't named, such as most elements' outer s, or in no orbital, as between the atoms. Most metals' empty p shells aren't projected on, so their neighbours' counts and shares take in part of that weight.", "The d shell of Sc is wide enough to take in part of the neighbours' states, so its weight in the filled states and at the Fermi level can be too high.", "These states are calculated without spin–orbit coupling, which would split Sn 5p.", "The remaining notes are on the crystal's structure and ground state.", "r²SCAN can give a metal moments that are too large, or that the real one lacks, and can choose the wrong order."], "structure": {"cell": {"a": 8.015, "c": 3.667}, "sites": [["Sc", "3f", 0.3974, 0, 0], ["Sc", "3g", 0.7518, 0, 0.5], ["Pd", "1a", 0, 0, 0], ["Sn", "2d", "1/3", "2/3", 0.5]], "relaxed_in": "r²SCAN", "starting_structure": "a calculated one from the Alexandria database"}, "values": {"filled_shells": {"Sc 3d": {"electrons_per_atom": 1.8, "centre_eV": -1.47, "lower_mark_eV": -4.2, "upper_mark_eV": -0.2}, "Pd 4d": {"electrons_per_atom": 9.2, "centre_eV": -3.86, "lower_mark_eV": -4.3, "upper_mark_eV": -3.3}, "Sn 5s": {"electrons_per_atom": 1.4, "centre_eV": -7.79, "lower_mark_eV": -8.7, "upper_mark_eV": -5.0}, "Sn 5p": {"electrons_per_atom": 3.4, "centre_eV": -2.53, "lower_mark_eV": -4.2, "upper_mark_eV": -1.0}}, "states_at_the_fermi_level_per_eV_per_atom": 0.68, "mean_states_per_eV_per_atom_in_ranges_from_the_fermi_level": {"−1.5 to 0 eV": 0.71, "−0.3 to 0 eV": 0.63, "0 to 0.3 eV": 0.76, "0 to 1.5 eV": 1.03}, "shares_at_the_fermi_level_percent": {"Sc 3d": 80, "Sn 5p": 8, "Pd 4d": 1, "the rest": 10}, "states_at_the_fermi_level_per_eV_per_atom_of_its_element": {"Sc 3d": 0.82, "Pd 4d": 0.088, "Sn 5s": 0.009, "Sn 5p": 0.25}}, "ground_state": {"method": "r²SCAN", "program": "our DFT code", "energy_above_hull_meV_per_atom": 31, "magnetic_order": "ferromagnetic"}, "notes_on_the_results": {"notes": ["Within 1.5 eV of the Fermi level the density of states, per eV and atom and averaged over about 0.1 eV, is highest (1.42) at +0.45 eV. Within 1.5 eV of the Fermi level it is lowest (0.21) at −1.45 eV."]}, "run_times": {"this_property": ["Our DFT code, r²SCAN single point with density of states (9 atoms, 250 k-points, 1,800-point k-mesh for the density of states, spin-polarised): 62 s on 16 vCPUs (AMD EPYC)."]}}